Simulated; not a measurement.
{"subject": "anatase TiO₂ with Ta on 1.56% of the Ti sites (4.6×10²⁰ cm⁻³)", "series": ["Dopants on 1.56% of the Ti sites of anatase TiO₂ (4.6×10²⁰ cm⁻³)", "Ta on Ti in anatase TiO₂"], "host": {"name": "anatase TiO₂", "space_group": "I4_1/amd", "conventional_vectors_ang": {"a": [3.778, 0.0, 0.0], "b": [0.0, 3.778, 0.0], "c": [0.0, 0.0, 9.58]}, "about": "Its lattice was relaxed beforehand in our DFT code, with r²SCAN.", "conduction_edge_at": "Γ", "valence_edge_at": "0.86 of the way from Γ to X"}, "cell": {"about": "One neutral dopant in a periodic cell with the undoped lattice, so the dopants form an ordered array, all of them substitutional, with no pairs, clusters or compensating defects. It doesn't show whether so much can be dissolved, or how much of it would be active in a real sample. In particular, one neutral dopant can't form a negative DX centre by taking another's electron.", "formula": "Ti63O128Ta", "nearest_dopants_apart_ang": 14.3, "vectors_ang": [[-7.555, -7.555, 9.58], [-7.555, 7.555, -9.58], [7.555, -7.555, -9.58]]}, "structure": {"method": "r²SCAN in VASP 6.6.1 (our patched build), on a k-mesh of 3×3×3, through Γ, with our own optimiser. PBEsol first relaxed 6 starts with no symmetry in a cell of 96 atoms: the dopant on its site, with its neighbours moved out or in, with a bond broken in either of two ways, and shaken. r²SCAN then relaxed the lowest few there, each with the symmetry that it nearly had, and the best once more with no symmetry and a bond stretched. The lowest, and up to three others that might be lower at this concentration, were then relaxed in this cell. A form with less symmetry is taken only if it's lower by about 0.03 eV. In r²SCAN, a dopant whose valence differs from the replaced atom's began with a moment, and unless one is given lost it, or was lower without it. A hybrid's own relaxation, which wasn't run, might trap a carrier that this leaves free.", "site": "Ti site, beside 6 O", "point_group": "-42m", "keeps_the_site's_symmetry": true, "dopant's_move_ang": 0.0, "bonds_ang": ["O 1.950", "O 1.950", "O 1.950", "O 1.950", "O 2.012", "O 2.012"], "the_replaced_atom's_bonds_ang": ["O 1.932", "O 1.932", "O 1.932", "O 1.932", "O 1.988", "O 1.988"], "atoms_near_the_dopant_ang": ["Ta 0.000 0.000 0.000", "O 0.000 -1.903 -0.424", "O 1.903 0.000 0.424", "O -1.904 0.000 0.424", "O 0.000 1.904 -0.424", "O 0.000 0.000 -2.012", "O 0.000 0.000 2.012", "Ti -1.932 0.000 2.461", "Ti 0.000 -1.932 -2.461", "Ti 1.932 0.000 2.461", "Ti 0.000 1.932 -2.461", "Ti 0.000 -3.816 0.007", "Ti -3.816 0.000 -0.007", "Ti 0.000 3.816 0.007", "Ti 3.816 0.000 -0.007", "O 1.888 -1.890 2.813", "O -1.888 1.890 2.813", "O -1.890 -1.888 -2.813", "O -1.888 -1.890 2.813", "O 1.890 1.888 -2.813", "O 1.888 1.890 2.813", "O 1.890 -1.888 -2.813", "O -1.890 1.888 -2.813"]}, "lattice_strain": {"method": "r²SCAN in VASP 6.6.1 (our patched build): the doped cell's stress, less the undoped cell's and corrected for the plane waves' cutoff and the forces left on its atoms, over the host's stiffness. This is the strain that would free the cell, to first order, averaged over the dopant's orientations. It includes the free carriers' own effect. The bands below are at the undoped lattice, and the gap's further change is the undoped host's under this strain, in r²SCAN.", "known_error": "Against measured lattices, for 17 dopants in Si, Ge, diamond, GaAs, GaSb and two oxides, the median error in the strain over the dopants' density was 0.25 Å³, or 9%, with every sign right, which passed our check. In those oxides, Nb's in SrTiO₃ was 1% too large, and Sn's in In₂O₃ 37% too small. It has no layered host.", "mean_linear_strain_percent": 0.071, "by_axis_percent": {"across c": 0.128, "along c": -0.044}, "linear_strain_over_the_dopants'_density_ang3": 1.55, "gap's_further_change_eV": -0.01}, "bands": {"method": "Each method is a self-consistent run in VASP 6.6.1 (our patched build) on the structure above, with a Gaussian smearing of 0.08 eV and no spin–orbit coupling. Our own script unfolds its orbitals by projecting them on the host's Bloch states. A doped cell's band edge is where most of the weight of the host's edge state has gone, so the dopant's own states may lie in the gap beyond it. Where the dopant splits degenerate states, an edge or valley is the mean of those that fold onto one k-point of the cell. Changes are from the same cell with no dopant, and an edge's own shift is against the mean potential at the cores of the host's atoms beyond the dopant's neighbours. A share on an atom is that of the weight within all the atoms' spheres. Carriers count as free where over half of their orbital (or 35%, if that gives a whole number of them) lies on the host's few states nearest the edge, or nearly all on its nearest dozen, and the edge itself holds some. Two filled orbitals that share one such state evenly count as one. The plane waves reach 430 eV, with the PAW files O_GW, Ta_pv and Ti_sv. The undoped host's Fermi surface for that many carriers comes from fine k-meshes of its primitive cell, in the same method, at 0 K, and gives the rigid bands' values. The unfolded band's shift and slope at 2 pairs of k-points then give the values with the dopant, and those with the same carriers in a uniform background in its place. Those points lie away from the array's Bragg planes, on HSE06's surface for the nearest of 0.5, 1, 2 or 3 carriers in the cell. An ordered array also slows an orbital just by mixing in the host's states that it folds nearby, as a random alloy wouldn't. So the slope is divided by that which the same mixture of up to 14 of the nearest would have in the rigid bands. The Fermi level and the edges keep the array's repulsion between those states, except among nearly level ones, whose mean is taken. The optical mass is ne²/ε₀ωp², with ωp unscreened, so a measured plasma edge lies lower by about √ε∞. It has no enhancement by phonons. None of these functionals has the carriers' dynamical screening, which narrows a real doped crystal's gap, and only the hybrid has part of their exchange. The array folds host states near the conduction edge onto each other, and the dopant's self-consistent potential mixes them. The scattering potential is the root-mean-square matrix element between those that first become nearly level, about 0.12 eV from the edge and 0.66 Å⁻¹ apart, times the cell's volume. Where a second band is nearly level at the same wavevector, the mean includes the element with it too, which may be zero by symmetry. In the Born approximation the rate of scattering between them goes as its square. It isn't a mobility, and says nothing of scattering between other states. It's left out where the dopant mixes them strongly with further levels.", "known_error": "The masses missed our check against measured plasma energies: for 10 pairs of host and dopant, HSE06's median error was 32%, and the meta-GGAs' 19 to 34%. In HSE06, Mo in In₂O₃ got no mass, and counts as a miss. P in Ge was within 1%, Sn in In₂O₃ about 10% too light, C in GaAs 45% too heavy, and Nb in SrTiO₃ 65% too light. Two labs' masses for Al in ZnO themselves differ by a factor of 1.8. The rise of the absorption edge, or of the Fermi level over the valence edge, missed our check: for 10 donors in oxides and GaN, HSE06's was always above the measured one, by a median of 0.24 eV, or 82%, and the meta-GGAs' by 0.23 to 0.29 eV. It had the right order in 39 of the 41 pairs of one lab's samples that differ by over 0.05 eV. The gap's narrowing by carriers missed our check: for Si in β-Ga₂O₃ and Zn in GaAs, HSE06 gave only about 12% of that inferred from measurements, and the meta-GGAs about 5%. In our tests on F in ZnO and Al in Si, a cutoff of 620 eV with finer grids moved the meta-GGAs' change of gap, Fermi level and mass by at most 1%. For Al in 54 atoms of Si, a finer k-mesh moved HSE06's by 3%, 1% and under 1%. The array's shape matters. For 147 dopants in two shapes of cell, scaled to one concentration, r²SCAN's change of gap differed by a median of 0.012 eV (28% of it), and for one in ten by over 0.04 eV, or more than its own size. Between two shapes of cell, for 120 donors and acceptors in r²SCAN, the dopant's effect on the Fermi level differed by a median of 0.006 eV (2% of its depth), and for one in ten by over 0.04 eV (9%). Its effect on the mass differed by under 4% of the mass for nine in ten.", "r²SCAN, a meta-GGA": {"k_mesh": "3×3×3, through Γ", "spin": "It was run without spin.", "outcome": "Each dopant gives 1 free electron to the host's conduction band, or 4.6×10²⁰ cm⁻³.", "undoped_gap_eV": 2.548, "gap_change_eV": 0.035, "conduction_edge": {"shift_eV": 0.009, "weight_kept_percent": 100, "on_the_dopant_percent": 0.6}, "valence_edge": {"shift_eV": -0.025, "weight_kept_percent": 100, "on_the_dopant_percent": 0.0}, "free_electrons": {"with_the_dopant": {"fermi_level_above_the_conduction_edge_eV": 0.212, "fermi_level_above_the_valence_edge_eV": 2.795, "optical_mass_in_electron_masses": 0.773, "unscreened_plasma_energy_eV": 0.903}, "undoped_in_a_uniform_background": {"gap_change_eV": 0.021, "fermi_level_above_the_conduction_edge_eV": 0.212, "optical_mass_in_electron_masses": 0.771, "unscreened_plasma_energy_eV": 0.904}, "undoped_with_rigid_bands": {"fermi_level_above_the_conduction_edge_eV": 0.213, "optical_mass_in_electron_masses": 0.77, "optical_mass_by_axis": {"across c": 0.541, "along c": 5.09}, "unscreened_plasma_energy_eV": 0.905, "states_at_the_fermi_level_per_eV_cm3": 3.6e+21}, "rigid_bands'_change_with_spin_orbit_coupling": {"fermi_level's_depth_eV": 0.0, "optical_mass_percent": 0}}, "band_at_the_fermi_surface": {"slope_over_the_undoped_band's": 1.0, "at_each_pair_of_k_points": [1.0, 1.0], "with_only_the_seven_nearest_put_down_to_the_array": 1.0, "with_the_array's_own_slowing": 1.0, "weight_kept_percent": 99, "on_the_dopant_percent": 0.5, "on_the_replaced_atom_when_undoped_percent": 1.5}, "scattering_potential_for_electrons_eV_ang3": 5.0}, "TASK, a meta-GGA made for band gaps": {"k_mesh": "3×3×3, through Γ", "spin": "It was run without spin.", "outcome": "Each dopant gives 1 free electron to the host's conduction band, or 4.6×10²⁰ cm⁻³.", "undoped_gap_eV": 2.993, "gap_change_eV": 0.043, "conduction_edge": {"shift_eV": 0.016, "weight_kept_percent": 100, "on_the_dopant_percent": 0.6}, "valence_edge": {"shift_eV": -0.027, "weight_kept_percent": 100, "on_the_dopant_percent": 0.0}, "free_electrons": {"with_the_dopant": {"fermi_level_above_the_conduction_edge_eV": 0.201, "fermi_level_above_the_valence_edge_eV": 3.237, "optical_mass_in_electron_masses": 0.813, "unscreened_plasma_energy_eV": 0.881}, "undoped_in_a_uniform_background": {"gap_change_eV": 0.027, "fermi_level_above_the_conduction_edge_eV": 0.201, "optical_mass_in_electron_masses": 0.811, "unscreened_plasma_energy_eV": 0.882}, "undoped_with_rigid_bands": {"fermi_level_above_the_conduction_edge_eV": 0.202, "optical_mass_in_electron_masses": 0.81, "optical_mass_by_axis": {"across c": 0.569, "along c": 5.26}, "unscreened_plasma_energy_eV": 0.882, "states_at_the_fermi_level_per_eV_cm3": 3.8e+21}}, "band_at_the_fermi_surface": {"slope_over_the_undoped_band's": 1.0, "at_each_pair_of_k_points": [1.0, 1.0], "with_only_the_seven_nearest_put_down_to_the_array": 1.0, "with_the_array's_own_slowing": 1.0, "weight_kept_percent": 99, "on_the_dopant_percent": 0.4, "on_the_replaced_atom_when_undoped_percent": 1.5}, "scattering_potential_for_electrons_eV_ang3": 6.0}, "LAK, a meta-GGA made for gaps and bonding": {"k_mesh": "3×3×3, through Γ", "spin": "It was run without spin.", "outcome": "Each dopant gives 1 free electron to the host's conduction band, or 4.6×10²⁰ cm⁻³.", "undoped_gap_eV": 2.74, "gap_change_eV": 0.035, "conduction_edge": {"shift_eV": 0.009, "weight_kept_percent": 100, "on_the_dopant_percent": 0.6}, "valence_edge": {"shift_eV": -0.026, "weight_kept_percent": 100, "on_the_dopant_percent": 0.0}, "free_electrons": {"with_the_dopant": {"fermi_level_above_the_conduction_edge_eV": 0.205, "fermi_level_above_the_valence_edge_eV": 2.981, "optical_mass_in_electron_masses": 0.803, "unscreened_plasma_energy_eV": 0.886}, "undoped_in_a_uniform_background": {"gap_change_eV": 0.021, "fermi_level_above_the_conduction_edge_eV": 0.206, "optical_mass_in_electron_masses": 0.801, "unscreened_plasma_energy_eV": 0.887}, "undoped_with_rigid_bands": {"fermi_level_above_the_conduction_edge_eV": 0.206, "optical_mass_in_electron_masses": 0.8, "optical_mass_by_axis": {"across c": 0.562, "along c": 5.13}, "unscreened_plasma_energy_eV": 0.888, "states_at_the_fermi_level_per_eV_cm3": 3.7e+21}}, "band_at_the_fermi_surface": {"slope_over_the_undoped_band's": 1.0, "at_each_pair_of_k_points": [1.0, 1.0], "with_only_the_seven_nearest_put_down_to_the_array": 1.0, "with_the_array's_own_slowing": 1.0, "weight_kept_percent": 99, "on_the_dopant_percent": 0.5, "on_the_replaced_atom_when_undoped_percent": 1.5}, "scattering_potential_for_electrons_eV_ang3": 5.0}, "no_result": {"HSE06": "It wasn't run in this cell."}, "agreement": "The methods agree on the number of free carriers. At the undoped lattice the gap widens in r²SCAN, TASK and LAK. Against the rigid bands', the optical mass changes by no more than 8% in r²SCAN, TASK and LAK."}, "run_times": ["PBEsol relaxation of a doped cell in VASP, 7 runs (96 atoms): 560 to 2,235 s each on 16 vCPUs (AMD EPYC, Intel Xeon).", "r²SCAN relaxation of a doped cell in VASP, 8 runs (96 to 192 atoms): 1,436 to 5,862 s each on 32 vCPUs (AMD EPYC, Intel Xeon).", "r²SCAN bands of the doped cell in VASP (192 atoms): 4,925 s on 32 vCPUs (AMD EPYC).", "r²SCAN bands of the undoped cell in VASP (192 atoms): 6,708 s on 32 vCPUs (AMD EPYC).", "r²SCAN bands of the undoped cell with carriers in a uniform background in VASP (192 atoms): 4,029 s on 32 vCPUs (AMD EPYC).", "TASK bands of the doped cell in VASP (192 atoms): 15,757 s on 32 vCPUs (AMD EPYC).", "TASK bands of the undoped cell in VASP (192 atoms): 9,310 s on 32 vCPUs (AMD EPYC).", "TASK bands of the undoped cell with carriers in a uniform background in VASP (192 atoms): 13,835 s on 32 vCPUs (Intel Xeon).", "LAK bands of the doped cell in VASP (192 atoms): 3,971 s on 32 vCPUs (AMD EPYC).", "LAK bands of the undoped cell in VASP (192 atoms): 3,326 s on 32 vCPUs (Intel Xeon).", "LAK bands of the undoped cell with carriers in a uniform background in VASP (192 atoms): 4,028 s on 32 vCPUs (AMD EPYC).", "r²SCAN stress of the doped cell in VASP (192 atoms): 7,287 s on 32 vCPUs (AMD EPYC).", "r²SCAN stress of the undoped cell in VASP (192 atoms): 6,892 s on 32 vCPUs (AMD EPYC)."]}